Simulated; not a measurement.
{"formula": "ThAl4C4", "space_group": "I4/m", "property": "Seebeck coefficient against doping and temperature", "of": {"carriers": "holes"}, "method": {"name": "Boltzmann equation at a constant relaxation time, on HSE06's bands with spin–orbit coupling, as our own script fitted them to its levels and r²SCAN's", "program": "The DFT code and BoltzTraP2 26.3.1", "known_error": "In our tests on five undoped semimetals at 300 K, it had the wrong sign in two, and missed the measured coefficients by 8 to 79 μV/K, while it gave another, Fe₂VAl, a false gap of about 1 eV. In later tests with the DFT code on ScAs and WSi₂, whose bands overlap by over 1 eV, it had the right signs, and missed their small coefficients by up to 7 μV/K. In our tests on 16 doped crystals with gaps under 1 eV in r²SCAN, it missed 66 measured coefficients by 20 μV/K in the median, and nine in ten by under 70."}, "notes": ["BoltzTraP2 interpolated the bands from 321 k-points that symmetry leaves distinct, and misses further points near the edges by about 1 meV.", "Each mass is that of one parabolic band with as many holes and the same conductivity or Seebeck coefficient. Those are of the holes alone, and count the undoped crystal's own among them.", "The values without an axis are for grains of all orientations side by side.", "While one sign of carrier conducts, the coefficient depends on how the relaxation time changes with energy, and not on its length. The second set of values has scattering in proportion to the density of states, which in doped crystals missed measurements by more, nearly always falling short, and sometimes had the wrong sign.", "Doping only moves the Fermi level in the static crystal's bands, which is crude at 10²¹ per cm³. Phonon drag and polarons are left out, and whether the crystal can be so doped or so heated isn't calculated."], "caution": "Some of these results are doubtful; see the notes after them.", "structure": {"cell": {"a": 8.223, "c": 3.333}, "sites": [["Th", "2a", 0, 0, 0], ["Al", "8h", 0.1798, 0.3584, 0], ["C", "8h", 0.2475, 0.5892, 0]], "relaxed_in": "r²SCAN", "starting_structure": "a calculated one from the Materials Project"}, "values": {"net_doping_per_cm3": [1e+18, 1e+19, 1e+20, 1e+21], "seebeck_coefficient_microvolt_per_K": {"300 K": [480, 295, 158, 64], "600 K": [-80, 292, 261, 116], "900 K": [-86, -15, 270, 156]}, "seebeck_coefficient_with_scattering_by_density_of_states_microvolt_per_K": {"300 K": [371, 185, 64, 35], "600 K": [-88, 196, 150, 68], "900 K": [-170, -120, 146, 94]}, "seebeck_coefficient_by_axis_microvolt_per_K": {"a": {"300 K": [479, 294, 162, 64], "600 K": [83, 357, 266, 114], "900 K": [55, 126, 296, 153]}, "c": {"300 K": [484, 299, 142, 66], "600 K": [-318, 92, 241, 125], "900 K": [-269, -232, 171, 173]}}, "conductivity_over_relaxation_time_1e18_per_ohm_m_s": {"300 K": [0.032, 0.31, 2.7, 25], "600 K": [0.24, 0.34, 2.6, 25], "900 K": [1.5, 1.4, 2.8, 24]}, "conductivity_over_relaxation_time_by_axis_1e18_per_ohm_m_s": {"a": {"300 K": [0.038, 0.37, 3.2, 32], "600 K": [0.22, 0.39, 3.2, 31], "900 K": [1.2, 1.3, 3.3, 30]}, "c": {"300 K": [0.02, 0.2, 1.8, 11], "600 K": [0.29, 0.25, 1.5, 12], "900 K": [1.9, 1.7, 1.7, 13]}}, "undoped_seebeck_coefficient_microvolt_per_K": {"300 K": -238, "600 K": -142, "900 K": -94}, "undoped_seebeck_coefficient_with_scattering_by_density_of_states_microvolt_per_K": {"300 K": 14, "600 K": -140, "900 K": -174}, "undoped_seebeck_coefficient_by_axis_microvolt_per_K": {"a": {"300 K": -42, "600 K": 16, "900 K": 47}, "c": {"300 K": -529, "600 K": -352, "900 K": -272}}, "undoped_conductivity_over_relaxation_time_1e18_per_ohm_m_s": {"300 K": 0.0028, "600 K": 0.25, "900 K": 1.5}, "undoped_conductivity_over_relaxation_time_by_axis_1e18_per_ohm_m_s": {"a": {"300 K": 0.0025, "600 K": 0.21, "900 K": 1.2}, "c": {"300 K": 0.0033, "600 K": 0.32, "900 K": 2.0}}, "undoped_carriers_of_each_sign_per_cm3": {"300 K": 3e+16, "600 K": 3.2e+18, "900 K": 2e+19}, "fermi_level_below_the_valence_band_top_eV": {"300 K": [-0.07, -0.01, 0.07, 0.23], "600 K": [-0.16, -0.1, 0.03, 0.22], "900 K": [-0.17, -0.15, -0.04, 0.19]}, "conductivity_mass_in_electron_masses": {"300 K": [0.88, 0.91, 1.0, 1.1], "600 K": [1.0, 1.0, 1.1, 1.1], "900 K": [1.1, 1.1, 1.1, 1.2]}, "seebeck_mass_in_electron_masses": {"300 K": [0.92, 0.98, 1.4, 2.2], "600 K": [1.6, 1.6, 1.7, 2.2], "900 K": [1.9, 1.9, 2.0, 2.2]}, "highest_power_factor_over_relaxation_time_1e10_W_per_m_K2_s": {"300 K": 10, "600 K": 33, "900 K": 59}, "doping_at_that_power_factor_per_cm3": {"300 K": 8e+20, "600 K": 1e+21, "900 K": 1e+21}, "seebeck_coefficient_at_that_power_factor_microvolt_per_K": {"300 K": 70, "600 K": 116, "900 K": 156}, "with_a_coefficient_of_at_least_100_microvolt_per_K": {"highest_power_factor_over_relaxation_time_1e10_W_per_m_K2_s": {"300 K": 9.8}, "doping_at_that_power_factor_per_cm3": {"300 K": 4e+20}, "seebeck_coefficient_at_that_power_factor_microvolt_per_K": {"300 K": 101}}, "gap_of_these_bands_eV": 0.35}, "ground_state": {"method": "r²SCAN", "program": "dft", "energy_above_hull_meV_per_atom": 0, "magnetic_order": "none"}, "notes_on_the_results": {"notes": ["The bands are r²SCAN's, corrected by a fit to HSE06's own levels at 63 k-points. Near the edges the fit misses a point that is left out of it by about 2 meV, on average.", "The bands have a gap of 0.35 eV, against a gap of 0.13 eV in r²SCAN with spin–orbit coupling. HSE06 places f bands only roughly, so these results would be unreliable if the narrow f bands of Th lay near a band edge, which this calculation doesn't tell.", "Within 0.3 eV of their top, the valence bands have maxima at Γ (one valley) and at Γ (one valley, 0.09 eV lower).", "The undoped crystal's own electrons and holes change the coefficient by 10 μV/K or more up to 10¹⁹ per cm³ at 600 K and up to 10²⁰ at 900 K, and the second set's often at heavier doping and lower temperature too. Those values, of which some even have their sign reversed, hang on the gap, and on giving electrons and holes the same relaxation time.", "The undoped values hang on the gap, and the coefficient above all on the assumption that electrons and holes have the same relaxation time. At 300 K the two sets disagree even in its sign, so the bands alone don't settle it. At 300 K they hold only for a perfect crystal, since a real one's defects can outnumber so few carriers.", "The highest power factor is sought among the dopings of 10¹⁷ to 10²¹ per cm³ that give the coefficient the carriers' own sign, and leave the Fermi level within 0.5 eV of the gap. At 600 and 900 K it is still rising at one of those limits. At 300 K its coefficient is under 100 μV/K in size, so the carriers' own conduction of heat would leave a poor thermoelectric.", "The remaining notes are on the crystal's structure and ground state.", "In r²SCAN, a gap as narrow as this crystal's is often half the real one, or less."]}, "run_times": {"this_property": ["r²SCAN+SOC single point with band energies, 5 runs (9 atoms, 160 k-points): from 6 s (bands at 18 k-points) to 11 s (bands at 140 k-points) on 16 vCPUs (AMD EPYC), summing to 44 s.", "Gaussian-process model of a hybrid's correction to the bands, 3 runs: 1 to 2 s each on 4 vCPUs (Intel Xeon), summing to 5 s.", "HSE06+SOC single point with band energies, 2 runs (9 atoms, 81 k-points, light settings): 47 s (bands at 28 k-points) and 53 s (bands at 20 k-points) on 16 vCPUs (AMD EPYC).", "BoltzTraP2, band interpolation and Boltzmann transport (9 atoms, 6 bands, 321 irreducible k-points): 10 s on 4 vCPUs (Intel Xeon).", "BoltzTraP2, band interpolation and search for valleys (9 atoms, 6 bands, 321 irreducible k-points): 5 s on 4 vCPUs (Intel Xeon).", "Together these used 40 vCPU-minutes."]}}